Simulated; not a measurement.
{"formula": "Ba3P3O10Cl", "space_group": "Pca2_1", "property": "relaxed structure and ground state", "method": {"name": "BEEF-vdW", "program": "VASP 6.6.1", "in_general": "The crystal is relaxed with density functional theory in VASP, a plane-wave PAW code, using BEEF-vdW, a nonlocal van der Waals functional that was trained on molecules, solids and surfaces, with spin. DFT starts from a learned potential's guess (PET-MAD or PET-OMat) where that lies near the starting structure, and from the starting structure too where the guess goes far. A few collinear magnetic orders are tried wherever a moment survives, and the relaxation keeps the starting symmetry unless such an order lowers it. All this is at 0 K, for perfectly ordered crystals, without zero-point energy, spin–orbit coupling or a Hubbard U. VASP gives the energies, forces and stresses, and our own optimiser moves the atoms and the cell, with the stress corrected for the finite cutoff."}, "structure": {"cell": {"a": 14.518, "b": 5.692, "c": 14.435}, "sites": [["Ba", "4a", 0.0586, 0.0061, 0], ["Ba", "4a", 0.1849, 0.4969, 0.4254], ["Ba", "4a", 0.2011, 1.0021, 0.7126], ["P", "4a", 0.0316, 0.5025, 0.6553], ["P", "4a", 0.0804, 0.5123, 0.8598], ["P", "4a", 0.1774, 0.4876, 0.1319], ["O", "4a", 0.0069, 0.5199, 0.9348], ["O", "4a", 0.0202, 0.5381, 0.7644], ["O", "4a", 0.0468, 0.2465, 0.6329], ["O", "4a", 0.0677, 0.4046, 0.1235], ["O", "4a", 0.0986, 0.6772, 0.6146], ["O", "4a", 0.1332, 0.28, 0.8569], ["O", "4a", 0.1449, 0.7257, 0.8635], ["O", "4a", 0.1841, 0.7341, 0.0908], ["O", "4a", 0.2065, 0.4724, 0.2325], ["O", "4a", 0.2212, 0.2953, 0.0717], ["Cl", "4a", 0.1253, 0.9935, 0.3673]], "relaxed_in": "BEEF-vdW", "starting_structure": "a measured one from the Crystallography Open Database", "before_relaxation": {"space_group": "Pca2_1", "cell": {"a": 14.277, "b": 5.597, "c": 14.159}, "sites": [["Ba", "4a", 0.0577, 0.0127, 0], ["Ba", "4a", 0.1829, 0.4991, 0.4269], ["Ba", "4a", 0.2027, 0.9973, 0.7132], ["P", "4a", 0.0349, 0.5034, 0.6515], ["P", "4a", 0.0852, 0.5137, 0.8594], ["P", "4a", 0.1774, 0.4913, 0.1316], ["O", "4a", 0.0082, 0.5182, 0.9326], ["O", "4a", 0.0298, 0.5447, 0.7604], ["O", "4a", 0.0508, 0.2467, 0.6299], ["O", "4a", 0.0676, 0.4099, 0.1254], ["O", "4a", 0.098, 0.6797, 0.605], ["O", "4a", 0.1385, 0.2804, 0.8571], ["O", "4a", 0.1481, 0.7301, 0.8671], ["O", "4a", 0.1841, 0.7352, 0.0879], ["O", "4a", 0.208, 0.4827, 0.2329], ["O", "4a", 0.2205, 0.2921, 0.0728], ["Cl", "4a", 0.1205, 0.9963, 0.3612]]}}, "values": {"volume_Å3_per_atom": 17.54, "density_g_per_cm3": 3.9, "formation_energy_eV_per_atom": -2.75, "band_gap_eV": 5.33, "least_direct_gap_eV": 5.33, "magnetic_order": "none"}, "measured": ["Measured at an unlisted temperature: a = 14.277 Å, b = 5.597 Å and c = 14.159 Å (Yu et al., Journal of the American Chemical Society, 2013; COD 4120694). The relaxed volume is 5.4% larger. In the measured cell, the relaxed fractional coordinates put every atom within 0.15 Å of its measured place."], "notes_on_the_results": {"notes": ["Relaxed Ba₃P₃O₁₀Cl: space group Pca2_1, 68 atoms in the primitive cell, 17.54 Å³ per atom, 3.90 g/cm³", "Neighbours: Ba1 has 9 O at 2.73 to 3.35 Å and 1 Cl at 3.29 Å [1 more O at 3.86 Å]. Ba2 has 7 O at 2.76 to 3.34 Å and 2 Cl at 3.07 and 3.11 Å [2 more O at 3.78 to 3.88 Å]. Ba3 has 8 O at 2.76 to 3.31 Å and 1 Cl at 3.37 Å [1 more O at 3.80 Å]. P1, P2 and P3 have 4 O at 1.51 to 1.67 Å. O1, O6, O7 and O10 have 1 P at 1.52 to 1.54 Å and 3 Ba at 2.76 to 3.16 Å. O2 has 2 P at 1.60 and 1.64 Å (140° apart). O3 has 1 P at 1.51 Å and 2 Ba at 2.84 and 2.88 Å. O4 has 2 P at 1.60 and 1.67 Å (138° apart) and 1 Ba at 2.89 Å. O5 has 1 P at 1.51 Å and 3 Ba (1 at 2.76, 1 at 3.18 and 1 at 3.35 Å). O8 has 1 P at 1.53 Å and 3 Ba (1 at 2.73, 1 at 2.86 and 1 at 3.34 Å). O9 has 1 P at 1.51 Å and 3 Ba (1 at 2.80, 1 at 3.01 and 1 at 3.31 Å). Cl has 4 Ba at 3.07 to 3.37 Å. The shortest Ba–P distance is 3.48 Å.", "Formation energy: −2.750 eV per atom, from bcc Ba (space group Im-3m), black P (space group Cmce; measured enthalpies usually start from red P or else from white P, which lies higher), O₂ molecules and Cl₂ molecules.", "Magnetism: no moments survive from a start with parallel spins.", "Band gap (BEEF-vdW): 5.33 eV, direct, at Γ."]}, "run_times": {"this_calculation": ["The learned potential PET-MAD, first guess at the structure, which DFT may not use (68 atoms): 23 s on 4 vCPUs (Intel Xeon).", "VASP, BEEF-vdW single point, 2 runs (68 atoms): 11 min (4 k-points, spin-polarised, light settings) and 14 min (20 k-points) on 32 vCPUs.", "The learned potential PET-OMat, finite-difference Hessian to precondition DFT's relaxation (68 atoms): 26 s on 4 vCPUs (AMD EPYC).", "VASP, BEEF-vdW relaxation (68 atoms, 4 k-points, 5 steps): 32 min on 32 vCPUs (AMD EPYC).", "VASP, BEEF-vdW single point with band energies (68 atoms, 8 k-points, bands at 28 k-points): 30 min on 32 vCPUs (Intel Xeon).", "Together these used 46 vCPU-hours."]}}